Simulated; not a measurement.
{"formula": "Y3Se2S2", "space_group": "C2/m", "property": "plasma frequency and Fermi velocity", "method": {"name": "r²SCAN+rVV10", "program": "The DFT code and BoltzTraP2 26.3.1", "known_error": "In our tests on 28 metals, its plasma frequencies missed the measured ones by 13% in the median and were mostly too high, most of all in the magnets Fe and FeSn, at 1.7 and 2.6 times the measured."}, "notes": ["BoltzTraP2 interpolated the bands from 900 irreducible k-points. The sums over the Fermi surface are at 300 K, without spin–orbit coupling. The plasma frequency is Drude's, unscreened. All electrons are taken to have one mean free path λ, which isn't calculated. Correlations that make electrons heavier are left out."], "values": {"plasma_frequency_eV": 3.22, "rms_fermi_velocity_1e5_m_per_s": 6.4, "resistivity_times_mean_free_path_1e-16_ohm_m2": 31.1, "lowest_plasma_frequency_eV": 2.63, "highest_plasma_frequency_eV": 3.97, "resistivity_times_mean_free_path_along_best_axis_1e-16_ohm_m2": 21.1, "resistivity_times_mean_free_path_along_worst_axis_1e-16_ohm_m2": 44.0}, "structure": {"cell": {"a": 12.977, "b": 3.947, "c": 6.973, "beta": 99.54}, "sites": [["Y", "2a", 0, 0, 0], ["Y", "4i", 0.2428, 0, 0.7471], ["Se", "4i", 0.1229, 0, 0.3728], ["S", "4i", 0.3723, 0, 0.1093]], "relaxed_in": "r²SCAN+rVV10", "starting_structure": "a calculated one from the Alexandria database"}, "ground_state": {"method": "r²SCAN+rVV10", "program": "dft", "energy_above_hull_meV_per_atom": 2, "magnetic_order": "none"}, "notes_on_the_results": {"notes": ["The plasma frequency is 3.97 eV along b, 2.91 at 22° from the normal to the ab plane and 2.63 at 4° from [10−1], with a root mean square of 3.22. On their own k-mesh, these sums have 0.24 states per eV and atom at the Fermi level.", "The resistivity times λ is 21.1 × 10⁻¹⁶ Ω m² along b, 38.0 at 23° from the normal to the ab plane and 44.0 at 3° from [10−1], with a harmonic mean of 31.1."]}, "run_times": {"this_property": ["r²SCAN+rVV10 single point with band energies, 5 runs (7 atoms, 270 k-points): from 9 s (bands at 121 k-points) to 16 s (bands at 900 k-points) on 16 vCPUs (AMD EPYC), summing to 64 s.", "BoltzTraP2, band interpolation and Boltzmann transport, 3 runs (7 atoms, 2 bands): from 3 s (121 irreducible k-points) to 5 s (900 irreducible k-points) on 4 vCPUs (AMD EPYC), summing to 12 s.", "Together these used 18 vCPU-minutes."]}}